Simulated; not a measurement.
{"property": "hyperfine couplings of a paramagnetic defect, as ESR and ENDOR would see them", "host": "polar orthorhombic HfO₂", "formula": "HfO2", "defect": "Sr on a site of Hf next to Ta on a site of Hf", "symbol": "Sr_Hf–Ta_Hf", "charge": 0, "spin_S": "1/2", "method": "Every coupling is calculated by DFT, and not measured, in the plane-wave PAW program VASP 6.6.1 (a patched build), with the tensors as in Szász, Hornos, Marsman and Gali (Phys. Rev. B 88, 075202). Each is under its method's name: the screened hybrid HSE06; DD-PBE0, an unscreened hybrid with a share of 1/ε∞ = 0.212 of exact exchange (with ε∞ from r²SCAN in our DFT code); the meta-GGA r²SCAN; or the GGA PBEsol. With less exact exchange a trapped carrier tends to spread further. The cell has 144 sites, on r²SCAN's lattice from our DFT code, with the Γ point alone, a cutoff of 400 eV and the PAW files Hf_sv, O, Sr_sv_GW and Ta_sv_GW. The starting structure and the spin came from an earlier search over sites, shapes and spins, in r²SCAN and HSE06 in our DFT code. HSE06 relaxed it at that spin, aiming at forces under 0.05 eV/Å. Each method was then made self-consistent at that one structure and spin, from HSE06's orbitals. The contact term includes VASP's perturbative term for the core's polarisation at O, which VASP finds with a GGA's potential in every method. It leaves out the frozen core's polarisation at Hf, Sr and Ta. No quadrupole coupling is given for Ta and Hf, as the field gradient there depends too much on the PAW file or on spin–orbit coupling. The calculation is scalar-relativistic, with no spin–orbit coupling, and so has no g shift and no orbital term. It has no vibrations either. Nuclear spins, moments and abundances are from EasySpin's table, after Stone (IAEA INDC(NDS)-0658 and 0650).", "lab_check": "For nuclei other than transition-metal guests' own, the method passed its check against 73 measured couplings of 45 centres: HSE06's median error in a coupling's size was 7%, with 65 within 30%. DD-PBE0's was 7%, r²SCAN's 10% and PBEsol's 19%. HSE06's median error in 16 measured quadrupole couplings' sizes was 8%, and 58 of 71 centres had the point group of their source's model. Signs weren't checked, and many of the measured values were read from abstracts or from others' tables. Another 8 measured centres have no finished calculation.", "known_error": "In tests in HSE06 on a few centres, the largest coupling of the atom with the most spin changed by up to 7% in a cell twice as large (5 centres, in SiC, AlN, Si₃N₄ and HfO₂), by up to 3% with a higher cutoff and finer grids (9 centres), and by under 1% when relaxed further (10). In the first two of those tests, weaker couplings changed by up to 11% and 6%. All of those were at the Γ point. For five more centres in smaller cells of InGaZnO₄, In₂O₃ and ZnO, three of them at a mean-value point, the higher cutoff and finer grids changed none by over 4%. In narrower gaps the spin reaches further, and the errors are larger: for Se⁺ in Si, in PBEsol, 512 sites on a mesh changed the nearest Si's coupling by about 20%, and a weaker one by over a factor of two. Each PAW file was tested on a few small radicals or free ions, against all-electron X2C in PySCF in the same functional, with the coupling's operator by our own code. Each isotope below has VASP's error in a for the worst test with s-like spin, and for the worst with pure p or d spin, whose a comes from polarisation alone, where there was such a test. Those errors are percentages of the all-electron HSE06 value, and a positive one lies on the side away from zero. With p or d spin, much of r²SCAN's and PBEsol's difference from HSE06 in a is this error in the core's treatment, so b and the atoms' spins compare the functionals more fairly. The field gradients weren't tested in that way. Quadrupole couplings of B, Zn, Ga, Ge and In may be somewhat off. Searching 61 defects again, with three times the random moves, found a lower state at 7 of their 183 stable charges (4%).", "definitions": "Couplings are for H = S·A·I, with the state's whole spin S, and include the sign of the isotope's magnetic moment. The isotropic part a is the contact term. The axial part b is half of the dipolar principal value of largest size, so an axial tensor has a + 2b along its axis and a − b across it. At g = 2, 28.0 MHz splits a line by 1 mT. Vzz is the electric field gradient's principal value of largest size, and η is |Vxx − Vyy|/|Vzz|. In the methods other than HSE06, b and Vzz are from the principal values whose axes lie nearest to HSE06's. An atom's spin is the net spin, in electrons, of all the space that is nearer to it than to any other atom, so a vacancy's is shared among its neighbours. The parts by angular momentum are those within its PAW sphere, which misses much of a diffuse orbital and can take in some of a neighbour's. Places are in Å from the defect's middle. They and the axes are in the Cartesian frame of the primitive cell below. A small v is a vacancy.", "notes": ["In the search this charge was never the lowest, at any Fermi level in the gap, so it would be seen only out of equilibrium, as after light or irradiation.", "No a is given in r²SCAN for Ta. In the other methods it may be well off too, through the PAW file. ", "In the search for starts this host's cell held electrons even around isovalent Zr, so a weakly held electron may be partly the host's own."], "structure_in_HSE06": {"in_words": "One Sr lies on a 7-fold site of Hf, with 8 O at 2.31 to 3.05 Å. One Ta lies on a 7-fold site of Hf, with 7 O at 1.85 to 2.27 Å. Those two atoms are 3.78 Å apart.", "atoms_as_element_x_y_z_spin": ["Sr -1.38 -1.29 0.02 0.02", "Ta 1.38 1.29 -0.02 0.00", "O 0.63 -0.21 -0.80 0.00", "O 2.34 2.59 -1.24 0.00", "O 1.85 0.30 1.70 0.00", "O 0.01 2.22 1.20 0.00", "O 3.13 0.36 -0.64 0.00", "O 2.58 2.64 1.24 0.00", "O -0.21 2.28 -1.29 0.00", "O -2.83 -2.50 1.36 0.00", "O -2.21 0.73 -0.77 0.60", "O -0.70 -0.37 2.14 0.00", "O -2.98 -2.52 -1.36 0.00", "O -0.09 -2.86 -1.35 0.00", "O 0.00 -2.83 1.35 0.01", "O -2.84 2.65 -1.25 0.35"]}, "spin_on_all_atoms_by_element": {"HSE06": {"Hf": -0.02, "O": 1.0, "Sr": 0.02, "Ta": 0.0}, "DD-PBE0": {"Hf": -0.02, "O": 1.0, "Sr": 0.02, "Ta": 0.0}, "r²SCAN": {"Hf": -0.02, "O": 1.0, "Sr": 0.02, "Ta": 0.0}, "PBEsol": {"Hf": -0.01, "O": 0.99, "Sr": 0.02, "Ta": 0.0}}, "isotopes": {"⁸⁷Sr": {"I": "9/2", "γ/2π_MHz/T": -1.851, "Q_barn": 0.305, "natural_abundance_percent": 7.0, "tests_on_radicals": {"with s-like spin": {"all_electron_a_in_HSE06_MHz": -405, "VASP's_error_percent": {"HSE06": -2, "r²SCAN": 24, "PBEsol": -1}}, "VASP's_error_in_b_in_HSE06_percent": 8}}, "¹⁸¹Ta": {"I": "7/2", "γ/2π_MHz/T": 5.163, "Q_barn": 3.17, "natural_abundance_percent": 99.988, "tests_on_radicals": {"with pure d spin": {"all_electron_a_in_HSE06_MHz": -978, "VASP's_error_percent": {"HSE06": 28, "r²SCAN": 41, "PBEsol": 19}}}}, "¹⁷O": {"I": "5/2", "γ/2π_MHz/T": -5.774, "Q_barn": -0.0256, "natural_abundance_percent": 0.038, "tests_on_radicals": {"with s-like spin": {"all_electron_a_in_HSE06_MHz": -275, "VASP's_error_percent": {"HSE06": 3, "r²SCAN": 15, "PBEsol": 6}}, "with pure p spin": {"all_electron_a_in_HSE06_MHz": -58.8, "VASP's_error_percent": {"HSE06": 5, "r²SCAN": 69, "PBEsol": 19}}, "VASP's_error_in_b_in_HSE06_percent": 2}}, "¹⁷⁷Hf": {"I": "7/2", "γ/2π_MHz/T": 1.728, "Q_barn": 3.37, "natural_abundance_percent": 18.6, "tests_on_radicals": {"with pure d spin": "none", "with s-like spin": {"all_electron_a_in_HSE06_MHz": 511, "VASP's_error_percent": {"HSE06": 10, "r²SCAN": 10, "PBEsol": 12}}, "VASP's_error_in_b_in_HSE06_percent": -7}}}, "about_the_shells": "No symmetry was imposed on the runs. The approximate point group has those of the crystal's operations that keep the nearby atoms within 0.07 Å (0.2 Å in a flexible network, if its bonds match), and the main spins and their couplings within 15%, in HSE06 or on a mesh if one was run. Spins and tensors are averaged over it, since the supercell and its k-point often have less symmetry than the defect. Where they split like nuclei by more than that, the group found is too low. A shell is the nuclei of one element that lie about as far from the defect's middle and whose principal values match within about 5% of the largest, by symmetry or by chance. Its values are their mean, and its place, neighbours and axis are those of one of them. Only the defect's own atoms, those with the most spin and the most strongly coupled are given, and none that lies nearly as close to the defect's image in the next cell. The values are for one frozen structure, whose spin can be gathered on fewer atoms than ESR finds. A real centre that hops or tunnels between like distortions shows their average, and one on another of the host's sites may differ.", "approximate_point_group": "C1", "shells": [{"nucleus": "⁸⁷Sr", "count": 1, "role": "the defect's own", "place_Å": "-1.38 -1.29 0.02", "from_the_nearest_atom_with_the_most_spin_Å": 2.32, "neighbours": "8 O at 2.31 to 3.05 Å", "spin_on_each_atom": {"HSE06": 0.022, "DD-PBE0": 0.022, "r²SCAN": 0.021, "PBEsol": 0.021}, "spin_in_its_sphere_in_HSE06": {"s": 0.007, "p": 0.013, "d": 0.013, "f": 0.003}, "isotropic_a_MHz": {"HSE06": -19.3, "DD-PBE0": -18.9, "r²SCAN": -24.2, "PBEsol": -14.1}, "axial_b_MHz": {"HSE06": -7.11, "DD-PBE0": -7.11, "r²SCAN": -7.21, "PBEsol": -7.13}, "principal_values_in_HSE06_MHz": [-33.6, -12.3, -12.2], "axis_of_b_in_HSE06": "-0.41 0.83 -0.38", "quadrupole_coupling_eQVzz/h_MHz": {"HSE06": -40.9, "DD-PBE0": -40.6, "r²SCAN": -41.1, "PBEsol": -37.8}, "η_in_HSE06": 0.97}, {"nucleus": "¹⁸¹Ta", "count": 1, "role": "the defect's own", "place_Å": "1.38 1.29 -0.02", "from_the_nearest_atom_with_the_most_spin_Å": 3.71, "neighbours": "7 O at 1.85 to 2.27 Å", "spin_on_each_atom": {"HSE06": 0.0, "DD-PBE0": 0.0, "r²SCAN": 0.0, "PBEsol": 0.0}, "isotropic_a_MHz": {"HSE06": -0.36, "DD-PBE0": -0.34, "PBEsol": -0.75}, "axial_b_MHz": {"HSE06": 0.12, "DD-PBE0": 0.12, "r²SCAN": 0.12, "PBEsol": 0.08}, "principal_values_in_HSE06_MHz": [-0.53, -0.45, -0.12], "axis_of_b_in_HSE06": "0.98 0.15 0.14"}, {"nucleus": "¹⁷O", "count": 1, "role": "the one with the most spin in HSE06", "place_Å": "-2.21 0.73 -0.77", "neighbours": "1 O at 2.08 Å, 2 Hf at 2.08 Å and 1 Sr at 2.32 Å", "spin_on_each_atom": {"HSE06": 0.598, "DD-PBE0": 0.587, "r²SCAN": 0.559, "PBEsol": 0.497}, "spin_in_its_sphere_in_HSE06": {"s": 0.011, "p": 0.512}, "isotropic_a_MHz": {"HSE06": -54.8, "DD-PBE0": -51.0, "r²SCAN": -84.7, "PBEsol": -35.3}, "core's_part_of_a_in_HSE06_MHz": 83.1, "axial_b_MHz": {"HSE06": -97.0, "DD-PBE0": -95.3, "r²SCAN": -91.4, "PBEsol": -78.5}, "principal_values_in_HSE06_MHz": [-249, 42.7, 41.6], "axis_of_b_in_HSE06": "-0.19 0.97 -0.18", "quadrupole_coupling_eQVzz/h_MHz": {"HSE06": -10.0, "DD-PBE0": -9.8, "r²SCAN": -9.04, "PBEsol": -7.55}, "η_in_HSE06": 0.39}, {"nucleus": "¹⁷O", "count": 1, "place_Å": "-2.84 2.65 -1.25", "from_the_nearest_atom_with_the_most_spin_Å": 2.08, "neighbours": "1 O at 2.08 Å and 4 Hf at 2.19 to 2.31 Å", "spin_on_each_atom": {"HSE06": 0.353, "DD-PBE0": 0.355, "r²SCAN": 0.349, "PBEsol": 0.339}, "spin_in_its_sphere_in_HSE06": {"s": 0.011, "p": 0.305}, "isotropic_a_MHz": {"HSE06": -74.7, "DD-PBE0": -70.9, "r²SCAN": -87.0, "PBEsol": -51.6}, "core's_part_of_a_in_HSE06_MHz": 49.9, "axial_b_MHz": {"HSE06": -58.5, "DD-PBE0": -58.7, "r²SCAN": -57.8, "PBEsol": -54.1}, "principal_values_in_HSE06_MHz": [-192, -16.4, -15.9], "axis_of_b_in_HSE06": "-0.32 0.93 -0.16", "quadrupole_coupling_eQVzz/h_MHz": {"HSE06": -5.41, "DD-PBE0": -5.45, "r²SCAN": -5.25, "PBEsol": -4.91}, "η_in_HSE06": 0.31}, {"nucleus": "¹⁷⁷Hf", "count": 1, "place_Å": "-4.03 1.31 0.07", "from_the_nearest_atom_with_the_most_spin_Å": 2.08, "neighbours": "7 O at 2.02 to 2.25 Å", "spin_on_each_atom": {"HSE06": -0.013, "DD-PBE0": -0.013, "r²SCAN": -0.012, "PBEsol": -0.009}, "spin_in_its_sphere_in_HSE06": {"s": -0.001, "p": -0.001, "d": -0.013}, "isotropic_a_MHz": {"HSE06": -25.7, "DD-PBE0": -24.5, "r²SCAN": -22.7, "PBEsol": -18.2}, "axial_b_MHz": {"HSE06": -0.83, "DD-PBE0": -0.82, "r²SCAN": -0.8, "PBEsol": -0.73}, "principal_values_in_HSE06_MHz": [-27.4, -25.7, -24.1]}, {"nucleus": "¹⁷⁷Hf", "count": 1, "place_Å": "-1.59 1.33 -2.66", "from_the_nearest_atom_with_the_most_spin_Å": 2.08, "neighbours": "7 O at 2.01 to 2.31 Å", "spin_on_each_atom": {"HSE06": -0.012, "DD-PBE0": -0.011, "r²SCAN": -0.011, "PBEsol": -0.007}, "spin_in_its_sphere_in_HSE06": {"s": -0.001, "p": -0.001, "d": -0.012}, "isotropic_a_MHz": {"HSE06": -25.2, "DD-PBE0": -24.0, "r²SCAN": -22.0, "PBEsol": -17.4}, "axial_b_MHz": {"HSE06": -0.95, "DD-PBE0": -0.92, "r²SCAN": -0.86, "PBEsol": -0.75}, "principal_values_in_HSE06_MHz": [-27.1, -24.6, -23.8], "axis_of_b_in_HSE06": "0.72 -0.39 -0.57"}, {"nucleus": "¹⁷⁷Hf", "count": 1, "place_Å": "-4.29 3.65 -2.55", "from_the_nearest_atom_with_the_most_spin_Å": 4.0, "neighbours": "7 O at 2.03 to 2.27 Å", "spin_on_each_atom": {"HSE06": 0.008, "DD-PBE0": 0.008, "r²SCAN": 0.008, "PBEsol": 0.009}, "spin_in_its_sphere_in_HSE06": {"p": 0.002, "d": 0.004}, "isotropic_a_MHz": {"HSE06": 16.2, "DD-PBE0": 16.1, "r²SCAN": 14.0, "PBEsol": 10.5}, "axial_b_MHz": {"HSE06": 4.64, "DD-PBE0": 4.77, "r²SCAN": 4.87, "PBEsol": 5.29}, "principal_values_in_HSE06_MHz": [25.5, 11.6, 11.4], "axis_of_b_in_HSE06": "0.78 -0.26 0.57"}, {"nucleus": "¹⁷O", "count": 1, "place_Å": "-2.16 5.28 -0.72", "from_the_nearest_atom_with_the_most_spin_Å": 4.55, "neighbours": "3 Hf at 2.03 to 2.14 Å", "spin_on_each_atom": {"HSE06": 0.015, "DD-PBE0": 0.016, "r²SCAN": 0.023, "PBEsol": 0.033}, "spin_in_its_sphere_in_HSE06": {"p": 0.013}, "isotropic_a_MHz": {"HSE06": -2.56, "DD-PBE0": -2.5, "r²SCAN": -3.94, "PBEsol": -2.11}, "core's_part_of_a_in_HSE06_MHz": 2.21, "axial_b_MHz": {"HSE06": -2.74, "DD-PBE0": -2.95, "r²SCAN": -3.99, "PBEsol": -5.25}, "principal_values_in_HSE06_MHz": [-8.05, 0.23, 0.14], "axis_of_b_in_HSE06": "0.40 0.82 0.40", "quadrupole_coupling_eQVzz/h_MHz": {"HSE06": 1.67, "DD-PBE0": 1.6, "r²SCAN": 1.43, "PBEsol": 1.22}, "η_in_HSE06": 0.49}], "agreement_between_methods": {"about": "Each is against HSE06. The overlap is 1 − Σ|s − s′|/Σ(|s| + |s′|) over all atoms, and is 1 where their spins are the same. The counts and the mean are over the shells above that have a principal value of 5 MHz or more in HSE06, and the mean is of the changes' sizes, in the principal value whose axis lies nearest to that of HSE06's largest. DD-PBE0 has nearly HSE06's share of exact exchange in this host, so their agreement is little test.", "DD-PBE0": {"overlap_of_the_atoms'_spins": 0.99, "shells_with_the_same_sign_of_a": "7 of 7", "same_strongest_shell": true, "mean_change_in_the_largest_principal_value_percent": 3}, "r²SCAN": {"overlap_of_the_atoms'_spins": 0.96, "shells_with_the_same_sign_of_a": "7 of 7", "same_strongest_shell": true, "mean_change_in_the_largest_principal_value_percent": 15}, "PBEsol": {"overlap_of_the_atoms'_spins": 0.89, "shells_with_the_same_sign_of_a": "7 of 7", "same_strongest_shell": true, "mean_change_in_the_largest_principal_value_percent": 27}}, "host_crystal": {"space_group": "Pca2_1", "primitive_cell_Å": ["0.0000 5.0301 0.0000", "0.0000 0.0000 5.0588", "5.2461 0.0000 0.0000"], "supercell_matrix": [[-2, 1, -1], [1, -2, -1], [-1, -2, 1]], "nearest_image_Å": 12.4}, "run_times": ["a rough start in PBEsol or PBEsol+U, an HSE06 relaxation, and the couplings in HSE06 and then in the three other methods, in VASP (144 atoms): 7,397 s on 16 vCPUs (AMD EPYC)."]}